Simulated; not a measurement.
{"material": "amorphous SiO₂/largely crystalline HfO₂ with an oxide layer of 50% Lu and 50% Y", "family": "dipole layers between amorphous silica and largely crystalline hafnia", "design": {"dopant": "Lu", "codopant": "Y", "share": 50}, "added_cations_1e14_per_cm2": {"Lu": 3.63, "Y": 3.63}, "method": "Learned potentials made this structure. NEP89 quenched the two films, and PET-MAD relaxed them, and then, with every mass set to 25 u, melted the middle of the stack at 5000 K, held it at 3200 K for 4.5 ps, cooled it to 1400 K in 9 ps and then to 100 K, and relaxed it. r²SCAN at 500 eV (PAW, Γ point, dipole correction) then relaxed it for up to 12 steps, towards 0.12 eV/Å. Atoms tagged 0 stayed where the potentials put them, and those tagged 2 moved as one body. The undoped stacks' and crystalline oxides' values were calculated beforehand in the DFT code, with the same PAW files. A threshold shift is the vacuum step of a blank, which is the same stack with a layer of HfO₂, less this stack's.", "check_against_measurements": "This method missed its check: for six elements, differences between mean shifts were 0.32 V off, where 0.25 was allowed and predicting no change gives 0.44. That supports a large change's direction, and not its size. The other quantities are unchecked. No measured shift was compared for Lu. Measured with Y alone, in other stacks: −0.14 V for 0.1 nm of its oxide, and −0.22 V for 0.7 nm (Zheng et al., IEEE Transactions on Electron Devices, 2022).", "limits": "There is no silicon channel, gate metal or fixed charge, and the layer was put at the interface by hand. The potentials have no explicit long-range electrostatics. PET-MAD's energies favour large dipoles more than r²SCAN's do, so it probably exaggerates differences between layers. The slab's free faces can set its gap. The melt's height is fixed by an assumed volume for each oxide, which the added thickness mostly repeats.", "note": "This is one small glass. Its step scatters from glass to glass by 0.6 to 1.2 V, depending on the layer, so only the mean of many is a prediction. A state's shares are as the DFT code divides it among the atoms, and another division would give other shares.", "zero_of_the_shifts": "The blank only adds HfO₂ to HfO₂, which should shift nothing, yet its vacuum step lies 0.26 ± 0.05 V from that of the stack with no layer, for an unknown cause. So the zero of these shifts is unsure by about that much, and those from the blank were mostly more negative than the measured ones.", "threshold_shift_of_all_cells_V": {"mean": -0.373, "standard_error": 0.077, "cells": 128, "mean_from_the_stack_with_no_layer": -0.108}, "r2SCAN": {"vacuum_step_hafnia_less_silica_eV": -1.837, "slab_gap_eV": 4.251, "highest_filled_state_shares": {"O": 0.95, "Si": 0.03, "Hf": 0.01, "Y": 0.01, "Lu": 0.01}, "lowest_empty_state_shares": {"O": 0.39, "Si": 0.0, "Hf": 0.6, "Y": 0.0, "Lu": 0.0}, "threshold_shift_V": 0.571, "largest_force_left_eV_per_angstrom": 0.066, "dopants": {"Lu": {"effective_coordination_number": 6.0, "oxygen_bond_angstrom": 2.258, "share_of_its_oxygens_on_Si": 0.43, "share_of_its_oxygens_on_Hf": 0.7}, "Y": {"effective_coordination_number": 4.87, "oxygen_bond_angstrom": 2.244, "share_of_its_oxygens_on_Si": 0.81, "share_of_its_oxygens_on_Hf": 0.12}}, "Si_O_Si_bridges": 38, "oxygens_on_one_Si": 20, "O_O_bonds": 0}, "structure_from_the_learned_potentials": {"cell_angstrom": [10.5, 10.5, 29.0], "elements": "O O Si O O O O O O Si Si O Si Si Si O O O Si O O O Si O O O Si Si O O Si O O O Si O Si O O Si O O O O O Si O Si O Si Si O O Si Si Si O O O O O Si O O O O Si Si O O O O Hf O O Hf Hf O O Hf O O O Hf O O O O O O O O O Hf O O O Hf Hf O O Hf O Hf O O Hf O Hf O Hf O O O Hf O Hf Hf O O O O O Hf Hf O Hf Hf Hf Hf O O O O O O Hf O O O O Hf O O Y O Lu Y O Lu O O O O Y O O O O O O Lu Y Lu", "tags": "01111011100000101111101111100001011011100010001001100011011011101101010121122121111122211211222211222111122221212111122222112112111111221122222211111111111111111111", "positions_angstrom": [[4.499, 5.243, 8.042], [1.886, 2.956, 9.908], [4.139, 2.961, 16.407], [8.583, 10.05, 12.659], [5.197, 6.129, 15.008], [5.368, 9.921, 7.872], [5.33, 4.563, 12.754], [0.777, 6.831, 12.826], [0.547, 9.402, 13.226], [0.792, 3.009, 8.693], [7.914, 2.068, 6.418], [8.447, 5.785, 8.552], [2.76, 0.124, 5.678], [0.438, 2.083, 5.908], [7.829, 5.874, 10.027], [2.792, 8.955, 5.265], [8.93, 4.936, 16.474], [1.725, 0.154, 16.015], [10.32, 5.764, 16.644], [6.179, 7.126, 12.71], [8.766, 5.612, 11.286], [0.823, 3.657, 5.523], [5.787, 7.469, 11.13], [6.181, 0.99, 9.859], [10.446, 1.018, 11.525], [8.372, 2.633, 11.831], [1.83, 3.81, 11.292], [3.788, 9.513, 8.066], [1.086, 4.467, 7.974], [6.609, 2.054, 5.413], [2.963, 7.455, 6.096], [4.719, 6.447, 10.449], [4.731, 3.863, 5.788], [5.11, 2.018, 12.446], [5.019, 5.068, 9.594], [4.02, 1.155, 5.26], [2.262, 6.614, 12.105], [2.604, 7.948, 11.299], [7.144, 7.37, 10.267], [8.201, 5.135, 7.095], [9.337, 1.757, 5.665], [6.716, 5.608, 6.526], [2.902, 3.31, 12.406], [8.079, 3.522, 7.122], [2.84, 0.066, 7.297], [6.01, 0.874, 8.288], [6.596, 4.815, 9.829], [5.057, 2.26, 5.946], [9.622, 5.495, 6.324], [9.818, 2.502, 11.188], [4.487, 3.414, 11.989], [3.342, 8.028, 7.573], [1.396, 0.926, 5.218], [5.08, 5.308, 6.513], [3.498, 9.282, 11.113], [5.934, 5.764, 13.616], [7.493, 1.018, 7.609], [3.172, 10.336, 12.234], [4.739, 1.718, 15.609], [1.676, 6.366, 6.112], [4.382, 3.818, 10.409], [10.082, 0.168, 12.882], [9.916, 2.832, 9.587], [4.261, 6.503, 5.715], [3.34, 9.735, 9.594], [0.318, 3.626, 11.957], [0.707, 5.04, 6.462], [0.482, 7.988, 14.01], [0.707, 1.94, 7.49], [2.012, 5.397, 11.057], [5.08, 1.998, 7.559], [1.605, 7.959, 15.197], [8.954, 4.674, 22.243], [5.434, 10.141, 20.147], [3.716, 7.457, 17.109], [3.703, 2.087, 23.349], [7.203, 2.088, 23.351], [7.44, 5.406, 14.172], [5.452, 6.036, 23.724], [10.371, 0.792, 16.105], [1.939, 10.206, 20.115], [8.771, 9.838, 16.028], [8.962, 7.514, 19.677], [8.817, 8.867, 18.138], [0.199, 8.811, 21.967], [8.955, 3.232, 23.773], [3.702, 8.81, 21.964], [3.697, 4.842, 18.452], [5.35, 2.124, 20.048], [3.706, 6.088, 21.765], [8.639, 2.062, 16.301], [2.799, 3.82, 16.146], [7.197, 8.809, 21.966], [8.947, 9.923, 22.25], [7.2, 6.09, 21.765], [8.948, 0.788, 23.723], [1.815, 4.901, 20.106], [0.172, 6.276, 19.645], [5.45, 9.926, 22.253], [7.207, 3.56, 21.957], [1.952, 3.23, 23.766], [0.24, 0.904, 19.6], [1.964, 2.154, 19.723], [5.452, 3.62, 18.762], [9.007, 5.012, 20.084], [0.203, 6.091, 21.764], [5.455, 4.676, 22.242], [5.451, 0.791, 23.73], [0.199, 7.333, 23.353], [8.906, 10.116, 20.019], [3.701, 7.334, 23.353], [10.217, 7.238, 17.394], [8.946, 8.478, 23.778], [5.552, 4.996, 20.21], [8.792, 3.2, 17.9], [5.353, 7.376, 19.422], [7.276, 6.258, 19.642], [0.201, 2.087, 23.347], [1.95, 6.034, 23.72], [3.705, 3.558, 21.955], [1.951, 0.788, 23.72], [0.198, 0.839, 21.764], [7.202, 4.684, 18.321], [7.104, 0.875, 19.697], [7.197, 7.334, 23.354], [3.809, 2.357, 17.955], [2.007, 3.602, 18.379], [1.95, 9.922, 22.248], [5.302, 8.627, 17.721], [3.584, 6.405, 19.659], [7.247, 7.33, 17.668], [8.972, 2.093, 19.579], [1.88, 7.404, 19.282], [6.886, 2.165, 18.061], [3.708, 0.839, 21.766], [1.95, 8.477, 23.776], [3.7, 0.783, 19.638], [3.825, 9.987, 18.042], [7.198, 0.84, 21.767], [0.203, 3.56, 21.953], [5.448, 8.481, 23.782], [1.954, 4.674, 22.242], [8.951, 6.036, 23.722], [5.453, 3.234, 23.768], [7.593, 8.861, 14.283], [3.23, 6.278, 13.32], [6.86, 5.58, 16.332], [6.979, 1.0, 11.807], [5.947, 9.145, 15.901], [6.851, 0.768, 16.189], [10.179, 1.151, 14.162], [5.424, 3.948, 16.632], [7.083, 10.022, 18.113], [0.429, 4.936, 17.986], [9.498, 5.37, 13.23], [6.398, 0.223, 13.943], [0.711, 5.513, 15.352], [9.437, 7.501, 14.305], [0.317, 2.263, 17.729], [0.04, 10.034, 18.009], [5.136, 8.932, 11.271], [2.949, 6.109, 15.388], [4.239, 0.518, 13.893], [1.99, 8.948, 17.254]]}, "structure_after_r2SCAN": {"cell_angstrom": [10.5, 10.5, 29.0], "elements": "O O Si O O O O O O Si Si O Si Si Si O O O Si O O O Si O O O Si Si O O Si O O O Si O Si O O Si O O O O O Si O Si O Si Si O O Si Si Si O O O O O Si O O O O Si Si O O O O Hf O O Hf Hf O O Hf O O O Hf O O O O O O O O O Hf O O O Hf Hf O O Hf O Hf O O Hf O Hf O Hf O O O Hf O Hf Hf O O O O O Hf Hf O Hf Hf Hf Hf O O O O O O Hf O O O O Hf O O Y O Lu Y O Lu O O O O Y O O O O O O Lu Y Lu", "tags": "01111011100000101111101111100001011011100010001001100011011011101101010121122121111122211211222211222111122221212111122222112112111111221122222211111111111111111111", "positions_angstrom": [[4.499, 5.243, 8.042], [1.865, 2.819, 9.893], [3.743, 2.67, 16.102], [8.408, 9.818, 12.389], [4.933, 5.92, 14.833], [5.368, 9.921, 7.872], [5.25, 4.371, 12.614], [0.587, 6.658, 12.635], [0.367, 9.23, 13.023], [0.792, 3.009, 8.693], [7.914, 2.068, 6.418], [8.447, 5.785, 8.552], [2.76, 0.124, 5.678], [0.438, 2.083, 5.908], [7.725, 5.909, 9.975], [2.792, 8.955, 5.265], [8.618, 4.72, 16.395], [1.298, -0.078, 15.931], [9.996, 5.576, 16.404], [6.043, 6.995, 12.636], [8.65, 5.685, 11.238], [0.823, 3.657, 5.523], [5.594, 7.389, 11.085], [6.178, 0.982, 9.856], [10.215, 0.926, 11.391], [8.348, 2.76, 11.851], [1.78, 3.714, 11.245], [3.788, 9.513, 8.066], [1.086, 4.467, 7.974], [6.609, 2.054, 5.413], [2.963, 7.455, 6.096], [4.56, 6.32, 10.452], [4.731, 3.863, 5.788], [4.98, 1.791, 12.324], [4.956, 4.974, 9.579], [4.02, 1.155, 5.26], [2.071, 6.522, 11.904], [2.354, 7.863, 11.078], [6.933, 7.366, 10.187], [8.201, 5.135, 7.095], [9.337, 1.757, 5.665], [6.716, 5.608, 6.526], [2.845, 3.244, 12.356], [8.079, 3.522, 7.122], [2.84, 0.066, 7.297], [6.01, 0.874, 8.288], [6.541, 4.798, 9.806], [5.057, 2.26, 5.946], [9.622, 5.495, 6.324], [9.75, 2.481, 11.138], [4.404, 3.204, 11.876], [3.342, 8.028, 7.573], [1.396, 0.926, 5.218], [5.08, 5.308, 6.513], [3.259, 9.2, 11.061], [5.754, 5.604, 13.473], [7.493, 1.018, 7.609], [2.863, 10.211, 12.201], [4.35, 1.408, 15.338], [1.676, 6.366, 6.112], [4.348, 3.656, 10.304], [9.877, -0.032, 12.685], [9.889, 2.878, 9.562], [4.261, 6.503, 5.715], [3.312, 9.75, 9.577], [0.295, 3.509, 11.947], [0.707, 5.04, 6.462], [0.259, 7.811, 13.793], [0.707, 1.94, 7.49], [1.906, 5.275, 10.885], [5.08, 1.998, 7.559], [1.342, 7.734, 15.014], [8.525, 4.397, 21.964], [5.017, 9.878, 19.9], [3.32, 7.141, 16.912], [3.274, 1.81, 23.07], [6.774, 1.811, 23.072], [7.245, 5.253, 14.06], [5.023, 5.759, 23.445], [9.987, 0.595, 15.947], [1.523, 9.931, 19.833], [8.387, 9.627, 15.857], [8.53, 7.218, 19.394], [8.4, 8.641, 17.892], [-0.23, 8.533, 21.688], [8.526, 2.955, 23.494], [3.273, 8.532, 21.685], [3.306, 4.594, 18.162], [4.903, 1.861, 19.785], [3.277, 5.811, 21.486], [8.29, 1.903, 16.134], [2.43, 3.566, 15.837], [6.768, 8.531, 21.687], [8.518, 9.645, 21.971], [6.771, 5.813, 21.486], [8.519, 0.511, 23.444], [1.42, 4.627, 19.847], [-0.209, 6.029, 19.381], [5.021, 9.649, 21.974], [6.778, 3.282, 21.678], [1.522, 2.952, 23.488], [-0.14, 0.69, 19.361], [1.598, 1.89, 19.484], [5.016, 3.35, 18.501], [8.648, 4.688, 19.74], [-0.226, 5.813, 21.485], [5.026, 4.399, 21.963], [5.022, 0.514, 23.451], [-0.23, 7.056, 23.074], [8.427, 9.816, 19.754], [3.272, 7.057, 23.074], [9.861, 7.064, 17.128], [8.518, 8.201, 23.499], [5.09, 4.753, 19.941], [8.377, 3.0, 17.798], [4.992, 7.137, 19.119], [6.829, 6.041, 19.382], [-0.228, 1.809, 23.068], [1.521, 5.757, 23.441], [3.276, 3.281, 21.676], [1.522, 0.51, 23.441], [-0.23, 0.562, 21.485], [6.751, 4.447, 18.114], [6.669, 0.589, 19.437], [6.768, 7.056, 23.075], [3.395, 2.088, 17.662], [1.63, 3.344, 18.122], [1.521, 9.644, 21.969], [4.904, 8.365, 17.328], [3.214, 6.157, 19.363], [6.833, 7.119, 17.32], [8.561, 1.8, 19.398], [1.488, 7.159, 19.072], [6.509, 1.942, 17.868], [3.279, 0.562, 21.487], [1.521, 8.2, 23.497], [3.286, 0.502, 19.36], [3.444, 9.682, 17.794], [6.769, 0.562, 21.488], [-0.226, 3.282, 21.674], [5.019, 8.204, 23.503], [1.525, 4.396, 21.963], [8.522, 5.759, 23.443], [5.024, 2.957, 23.489], [7.404, 8.678, 14.028], [3.059, 6.232, 13.116], [6.534, 5.289, 16.131], [6.987, 1.047, 11.777], [5.39, 9.029, 15.481], [6.551, 0.609, 15.972], [9.839, 0.91, 13.997], [5.047, 3.631, 16.358], [6.623, 9.764, 17.824], [0.245, 4.824, 17.686], [9.31, 5.121, 13.116], [6.439, 0.175, 13.82], [0.324, 5.302, 15.067], [9.215, 7.378, 14.1], [-0.087, 2.092, 17.577], [-0.395, 9.821, 17.816], [4.876, 8.808, 11.386], [2.652, 5.866, 15.151], [4.245, 0.028, 13.734], [1.559, 8.67, 17.075]]}, "run_times": ["melt and quench of 2 cells with the learned potential PET-MAD, 64 runs (164 atoms): 2,047 to 5,212 s each on 4 vCPUs (AMD EPYC, Intel Xeon).", "r²SCAN relaxation, 128 runs (164 atoms): 135 to 1,045 s each on 16 vCPUs (AMD EPYC, Intel Xeon).", "HSE06 single point, 4 runs (164 atoms): 810 to 1,024 s each on 16 vCPUs (Intel Xeon)."]}